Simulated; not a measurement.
{"formula": "PaI4F", "space_group": "I4/m", "property": "relaxed structure and formation energy", "method": {"name": "r²SCAN+rVV10", "program": "dft", "known_error": "On compounds of Pa to Cm in our tests, with or without rVV10, it missed over 50 measured formation enthalpies by 0.07 to 0.08 eV per atom and 147 volumes by 2.2% on average. Its competing phases and elements may have used any of our builds. Put on one zero, their energies agreed within 0.13 meV per atom in nine of ten, but about one magnetic run in fifty ended in another state."}, "notes": ["The values with spin–orbit coupling rest on a further run, with no atom moved. All the others leave it out. With Pa to Cm we haven't tested the coupling's effect on the formation energy against measurement, and it can differ much between functionals and between programs.", "The hull is built from a list of measured and predicted phases of these elements, in the same method. Most of those were relaxed by a learned potential and then loosely by DFT, which in a few left the potential's cell as it was.", "In our tests the cohesive energies of Th to Cm missed by up to 1 eV per atom.", "Our list of phases has no other structure of this formula, so none was compared.", "Few compounds of Pa have been made, so a missing competing phase is likelier than usual.", "Protactinium has no stable isotope, so this crystal is radioactive.", "Where empty 5f levels set the gap, that in r²SCAN+rVV10 can be far narrower than a hybrid functional's, and we haven't tested it against measurement.", "With spin–orbit coupling a gap in r²SCAN+rVV10 is usually too narrow, so it needn't be nearer the real one than the gap without."], "structure": {"cell": {"a": 10.304, "c": 4.5}, "sites": [["Pa", "2a", 0, 0, 0], ["I", "8h", 0.0743, 0.2705, 0], ["F", "2b", 0, 0, 0.5]], "relaxed_in": "r²SCAN+rVV10", "before_relaxation": {"source": "a calculated one from the Alexandria database", "space_group": "I4/m", "cell": {"a": 11.261, "c": 4.561}, "sites": [["Pa", "2a", 0, 0, 0], ["I", "8h", 0.0672, 0.2489, 0], ["F", "2b", 0, 0, 0.5]]}}, "values": {"formation_energy_eV_per_atom": -1.621, "energy_above_hull_meV_per_atom": 27, "cohesive_energy_eV_per_atom": 3.88, "band_gap_eV": 1.35, "gap_is_direct": false, "least_direct_gap_eV": 1.41, "density_g_per_cm3": 5.27, "volume_Å3_per_atom": 39.81, "magnetic_order": "none", "formation_energy_with_spin_orbit_eV_per_atom": -1.634, "band_gap_with_spin_orbit_eV": 1.1, "least_direct_gap_with_spin_orbit_eV": 1.23, "dimensions_of_bonding": 1, "is_polar": false, "nearest_neighbours_Å": {"Pa–F": 2.25, "Pa–I": 2.89}, "neighbours": {"Pa": "2 F at 2.25 Å (180° apart) and 4 I at 2.89 Å [PaF₂I₄ octahedron]", "I": "1 Pa at 2.89 Å", "F": "2 Pa at 2.25 Å (180° apart)"}, "lowest_mixture_of_other_formulas": [{"formula": "PaI5", "space_group": "P-1", "share_of_atoms": 0.778, "formation_energy_eV_per_atom": -1.032, "structure_is_by_analogy": true}, {"formula": "Pa2F9", "space_group": "I-43m", "share_of_atoms": 0.204, "formation_energy_eV_per_atom": -4.149, "structure_is_by_analogy": true}, {"formula": "I2", "share_of_atoms": 0.018}], "energy_above_that_mixture_meV_per_atom": 27}, "notes_on_the_results": {"notes": ["DFT reaches this structure both by itself and after a learned potential has taken the relaxation's first steps. No distortion of lower symmetry was looked for, except any that an order of spins or orbitals brings, so the crystal may be unstable against one.", "Through its 4 I and 2 F, Pa shares corners with 2 Pa (Pa–F–Pa 180°).", "The strongest bonds, judged by their lengths, form chains, and the shortest contact between those is I–I at 4.17 Å.", "The formation energy is relative to tetragonal Pa, solid I₂ and F₂ molecules.", "No moments survive from a start with parallel spins.", "The band gap is indirect, from a point near k = (0.08, 0.64, 0.05) to the zone-boundary point k = (0.5, 0, 0.5). The least direct gap lies at a point near k = (0.08, 0.64, 0.05). Here k is in the reciprocal axes of the conventional cell."]}, "run_times": {"relaxation_and_ground_state": ["The learned potential PET-MAD, first guess at the structure, which DFT may not use (6 atoms): 17 s on 4 vCPUs (Intel Xeon).", "r²SCAN+rVV10 single point, 3 runs (6 atoms): from 10 s (24 k-points) to 14 s (45 k-points, spin-polarised) on 4 vCPUs (Intel Xeon), summing to 37 s.", "r²SCAN+rVV10 relaxation, 3 runs (6 atoms): from 10 s (24 k-points, 3 steps) to 20 s (24 k-points, 5 steps) on 4 vCPUs (Intel Xeon), summing to 45 s.", "r²SCAN+rVV10 relaxation (6 atoms, 160 k-points, 3 steps): 10 s on 16 vCPUs (Intel Xeon).", "r²SCAN+rVV10 single point with band energies, 3 runs (6 atoms, 45 k-points): from 15 s (bands at 34 k-points) to 20 s (bands at 43 k-points) on 4 vCPUs (Intel Xeon), summing to 51 s.", "r²SCAN+rVV10+SOC single point with band energies (6 atoms, 24 k-points, bands at 10 k-points): 23 s on 4 vCPUs (Intel Xeon).", "r²SCAN+rVV10+SOC single point with band energies (6 atoms, 24 k-points, with a search for the band edges over many further k-points): 15 s on 16 vCPUs (Intel Xeon).", "Together these used 18 vCPU-minutes."]}}